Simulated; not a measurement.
{"formula": "W2Co", "space_group": "I4/mcm", "property": "magnetocrystalline anisotropy and orbital moments", "method": {"name": "r²SCAN with spin–orbit coupling, in the projected form, by second variation, summed by tetrahedra", "program": "dft", "known_error": "On 20 ferromagnetic metals in our tests, given their measured structures and orders, it had the measured easy direction for 16 and the anisotropy constant within a factor of two for 10, but another order can reverse its sign. r²SCAN has no unique form for spins that can tilt. On 60 random magnets with small cells, in the DFT code but with smearing, older PAW data and coarser k-meshes, the spin–orbit part in its multicollinear form, which we trust less, differed from the projected form's by a median of 21%, and had the other sign for 6. In the projected form, second variation came within 10% of self-consistent runs for 56 of the 58 of those that had both."}, "notes": ["With so heavy an element, second variation can be a third off a self-consistent result.", "The anisotropy is for 0 K, and includes the dipolar energy. We haven't tested the orbital moments against measurements.", "The remaining notes are on the crystal's structure and ground state.", "r²SCAN puts the magnetic metals Cr, Fe and Co too low in energy beside many of their compounds, so one that has been made can seem unstable, most of all where that element is among its competing phases."], "caution": "The crystal's structure or ground state is in some doubt; see the notes after the results.", "values": {"anisotropy_constant_MJ_per_m3": 1.51, "anisotropy_energy_meV_per_magnetic_atom": 0.4, "easy_axis": "c", "direction_is_clear_of_the_k_point_error": true, "orbital_moments_μB": {"spins along c": {"Co": 0.065}, "spins along a": {"Co": 0.057}}}, "structure": {"cell": {"a": 5.937, "c": 4.753}, "sites": [["W", "8h", 0.1599, 0.6599, 0], ["Co", "4a", 0, 0, 0.25]], "relaxed_in": "r²SCAN", "starting_structure": "a calculated one from the Open Quantum Materials Database"}, "ground_state": {"method": "r²SCAN", "program": "dft", "energy_above_hull_meV_per_atom": 113, "magnetic_order": "antiferromagnetic", "kind_of_order_is_decided_in_this_method": false}, "notes_on_the_results": {"notes": ["In the calculated order, spins are opposed in all of the Co–Co pairs at 2.38 Å. The real crystal's pattern can be another.", "Spin–orbit coupling is added to the collinear state by second variation. In r²SCAN the spin moments within atomic spheres are Co ±0.52 μB.", "The easy axis is c. Spins at right angles to it, along a, cost 0.395 meV per magnetic atom more, so K = 1.51 MJ/m³, to within about 0.13 from the k-points and how they are summed.", "In meV per magnetic atom, the energy along a less that along c is made of +0.391 from spin–orbit coupling in second variation with smearing, +0.007 from removing the smearing and −0.003 from the dipolar fields between the atoms (without a sample's shape). Half the change in each element's spin–orbit energy is W +0.388, Co +0.061. That splits what two elements cause together equally between them, and would add up to the first part if second order were exact.", "Orbital moments are means over a site's atoms, projected on orthogonalised (Löwdin) atomic orbitals, in second variation, and positive where parallel to the atom's spin.", "The dipolar part is summed over the spin density of the run without spin–orbit coupling. It leaves out each atom's field on itself, taking an atom to be all the points that lie nearest to it.", "In its projected form, r²SCAN sees the spin density only along the direction that is being tested, so a tilt of the spins away from that direction has no exchange field.", "The finest k-mesh has 2,000 points. The directions' energies are summed on it by tetrahedra, which have no smearing but converge more slowly with the k-mesh. The density, the spin and orbital moments and the elements' shares have a Gaussian smearing of 0.1 eV. The PAW data and the cutoff, of 561 eV, are the defaults of the DFT code.", "The remaining notes are on the crystal's structure and ground state.", "The magnetic order is undecided, since the lowest states are too close to rank with confidence. DFT often gives a metal weak moments that the real one lacks, so this one's may not be real."]}, "run_times": {"this_property": ["r²SCAN single point (12 atoms, 250 k-points, spin-polarised): 47 s on 4 vCPUs (Intel Xeon).", "NumPy and SciPy, dipolar sum over the spin density: 9 s on 4 vCPUs (Intel Xeon).", "r²SCAN single point with force-theorem magnetic anisotropy, continued from the converged state (12 atoms, 250 k-points, 2,000-point k-mesh for the non-self-consistent bands, spin-polarised): 7.2 min on 4 vCPUs (Intel Xeon).", "Together these used 33 vCPU-minutes."]}}